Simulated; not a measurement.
{"fragment": "AlH(CH3)", "formula": "AlCH4", "covered_by": "Br*, 12 in the cell, or 8.6 a nm²", "face": "Al₃Ti(110)", "about": "Part of a network of reactions for the thermal atomic layer deposition of Al3Ti on itself. The slab was cut from the crystal at rev-vdW-DF2's lattice (a = 3.833, c = 8.610 Å), and is 8.1 Å thick, with its lowest 57% of atoms held and Al outermost. In rev-vdW-DF2 it had the lowest surface energy of 23 endings of 9 low-index faces that aren't polar, each in its smallest cell, at chemical potentials midway between those of the film's equilibria with its two neighbouring solids. In rev-vdW-DF2's tests of this slab with Cl, CO and an adatom, a finer k-mesh than the energies' moved an energy of adsorption by up to 0.03 eV (1.9%), a wider cell (where the site was the same) by 0.007 eV (0.5%), and more held layers by 0.07 eV (4.5%), where the percentages are of those energies' mean size.", "method": "Plane-wave PAW DFT in our DFT code. rev-vdW-DF2 made the structures and vibrations, from starts that learned potentials proposed, and r²SCAN+rVV10, optB88-vdW and RPBE are single points on those structures. optB88-vdW is close kin to rev-vdW-DF2, so their agreement shows little. RPBE has no dispersion, so it binds large fragments too weakly, to the slab and to each other. A star marks what is adsorbed. Energies are electronic, with no zero-point energy unless they say so. PET-MAD ran with D3 dispersion. The slab is Al66Ti18, with its lowest 48 atoms held, in a cell of 1.40 nm² by 27.5 Å, with a dipole correction. Its k-mesh is 2×2 shifted for structures and 3×3 shifted for energies, which are extrapolated from a Gaussian smearing of 0.2 eV. Each energy had a search for lower electronic states. rev-vdW-DF2's also tested for a magnet, and the other methods have spin only where it found one. In a bond or a structure the slab's atoms are marked (s) and the layer's (l), and z is from the slab's highest atom under the layer alone. Atoms count as bonded within 1.22 times the sum of their covalent radii plus 0.1 Å, and hollows of different stacking aren't told apart. Wavenumbers are with the slab held still, so by the reduced mass the stretch of a bond to one of its atoms is too low, by up to about half where that atom is much the lighter. The layer is held still too, so the stretch of a heavy atom's bond to one of its light atoms can be several times too low. The layer's copies are spectators, and whatever the equation names is added to them. Every structure has that same count, which stay whole on the slab but are arranged anew, and its energy is taken against the layer alone, as its own search arranged it, which needn't be the lowest way. What is added can squeeze the spectators into the rest of a small cell, which can cost more than on a wide face at this coverage. Only a metal atom that is added, bare or in a complex, may bond to spectators, and not if one of its ligands is their like. Any other bond to one counts as another species, and so as another step. Whether such a layer would form, or last at a process's temperature, isn't tested here.", "the_layer_alone_in_rev-vdW-DF2": {"copies_by_their_bonds": {"Br to 2 Al and 1 Ti": 5, "Br to 1 Al": 4, "Br to 2 Al": 3}, "it_rebuilds_the_face": "It moves atoms of the slab by up to about 1.6 Å."}, "known_errors": ["Against 9 binding energies of H, O and small molecules on Ru, Rh and Ir, derived from measurements, the mean absolute error was 0.33 eV (29% of the mean size) in rev-vdW-DF2, 0.49 (43%) in r²SCAN+rVV10, 0.33 (29%) in optB88-vdW and 0.29 (25%) in RPBE. In rev-vdW-DF2, all of them were too strong. RPBE's error is mostly that of NH₃ and two alkanes, which it binds too weakly or not at all. In rev-vdW-DF2, 7 differences between them of over 0.2 eV (0.61 on average) were 25% off, and 100% had the right sign. So rev-vdW-DF2 missed our pass mark (0.2 eV and 25%, with differences under 50% off and 85% right in sign). Trends between faces are barely tested. No measured case had a halogen, a precursor or a large ligand, or was on Mo or a compound.", "In all 26 whole reactions that were checked against tabulated enthalpies (of metal halides, carbonyls and RuO₄), all four methods put the way from the gaseous precursor to the film too far uphill, by a mean 1.6 to 1.9 eV a molecule (47% to 57% of the mean size). Their spread doesn't show this error, and how it's shared among the steps is unknown.", "That check is of clean faces. Among spectators only two values were checked, water's binding among O on Ru and CO's barrier to burning among O on Rh (with 0.44 of a layer, against the measured 0.5), and the mean absolute error was 0.18 eV (20% of the mean size) in rev-vdW-DF2, 0.33 (37%) in r²SCAN+rVV10, 0.18 (21%) in optB88-vdW and 0.27 (30%) in RPBE. These are too few for a pass.", "A lower arrangement may exist. A fragment that is no step's reactant has seldom had such a start.", "Of 161 random states and tops on covered faces, a search twice as long from another seed found one lower by over 0.1 eV for 29 (18%), by 1.12 eV at most, and only a higher one for 25. It found one for 1 of the 2 that had none.", "In 14 random cases with no spin in the narrower cells, VASP's r²SCAN+rVV10 gave the saddles' heights over their two ends within 0.008 eV of this program's on average (1.0% of their mean size), and 0.04 eV at worst."], "search": "The learned potential PET-MAD relaxed 124 starts, and then 144 changes to the lowest. Some were set aside, as a spectator rose out of contact with the slab (36 starts); one of the slab's atoms left its site (21 starts); it broke up (6 starts). Another learned potential relaxed the lowest again. DFT relaxed 5 of the proposed structures.", "reaction": "Al(solid) + CH4(g) → AlH(CH3)*", "its_energy_eV": {"covered": {"r²SCAN+rVV10": -0.35, "optB88-vdW": -0.52, "RPBE": 0.22, "signs": "differ, but only by RPBE's"}, "clean": {"rev-vdW-DF2": -0.17, "r²SCAN+rVV10": -0.22, "optB88-vdW": -0.26, "RPBE": 0.16}}, "rise_from_the_clean_face_eV": {"rev-vdW-DF2": -0.28, "r²SCAN+rVV10": -0.13, "optB88-vdW": -0.26, "RPBE": 0.07, "range": "0.35 eV, 189% of their mean size (0.15 eV without RPBE)", "signs": "differ, but only by RPBE's"}, "in_rev-vdW-DF2": {"bonded": "H to 1 Ti; Al to a spectator's Br (×4)", "bonded_on_the_clean_face": "Al to 3 Al and 1 Ti; H to 1 Al", "bonds_to_the_slab_Å": {"H6–Ti(s)": [1.99]}, "own_bonds_Å": {"Al1–C2": 1.97, "C2–H3": 1.1, "C2–H4": 1.1, "C2–H5": 1.1, "Al1–H6": 1.89}, "bader_charge_e": 0.89, "bader_charges_e": {"Al1": 2.21, "C2": -0.67, "H3": 0.0, "H4": 0.0, "H5": 0.0, "H6": -0.65}, "work_function_eV": {"the_layer_alone": 5.35, "with_it": 5.02}, "wavenumbers_cm-1": "52 155 165 172 205 215 568 614 622 684 688 1079 1181 1401 1403 2935 3013 3017", "to_the_nearest_spectators_Å": ["Al1–Br(l) 2.59", "Al1–Br(l) 2.59", "Al1–Br(l) 2.60", "Al1–Br(l) 2.61"], "structure_Å": "Al1 0.00 0.00 1.69; C2 0.02 0.08 3.66; H3 -0.18 1.10 4.00; H4 1.00 -0.23 4.05; H5 -0.75 -0.58 4.10; H6 0.00 0.02 -0.20; Ti(s) -0.01 0.20 -2.18; Br(l) -1.96 1.67 1.42; Br(l) 1.80 -1.84 1.45; Br(l) 1.79 1.88 1.48; Br(l) -1.67 -1.99 1.47"}, "notes": ["AlH(CH3)* is bound differently on the clean face (Al to 3 Al and 1 Ti; H to 1 Al), so the two faces' values are of unlike states."], "doubts": ["Some of these results are doubtful; see the notes after them."], "notes_on_the_results": {"doubts": ["AlH(CH3)*, with the layer, moves an atom of the slab by about 1.96 Å, so it doesn't simply lie on the face as that was cut.", "In rev-vdW-DF2 2 of 5 starts of AlH(CH3)* didn't stay as they were. The lowest of those became Al(CH3)* + H*, 0.35 eV below the given state, which may be short-lived."]}, "run_times": ["a search for a fragment's layers with the learned potential PET-MAD (102 atoms): 3,345 s on 16 vCPUs (AMD EPYC).", "anneals by molecular dynamics, and relaxations with a learned potential, and not DFT (96 atoms): 150 s on one shared H100.", "relaxations with a learned potential, and not DFT, 2 runs (96 to 102 atoms): 1 s each on one shared H100.", "rev-vdW-DF2 relaxation of a slab in our DFT code, 10 runs (96 to 102 atoms): 72 to 546 s each on 16 vCPUs (AMD EPYC, Intel Xeon).", "rev-vdW-DF2 single point on a slab in our DFT code, with a search for lower electronic states, 6 runs (96 to 102 atoms): 21 to 873 s each on 16 vCPUs (AMD EPYC, Intel Xeon).", "a search for a fragment's poses with the learned potential PET-MAD (90 atoms): 169 s on 16 vCPUs (AMD EPYC).", "a search for a fragment's poses among spectators with the learned potential PET-MAD (102 atoms): 959 s on 16 vCPUs (AMD EPYC).", "r²SCAN+rVV10 single point on a slab in our DFT code, with a search for lower electronic states, 3 runs (96 to 102 atoms): 159 to 314 s each on 16 vCPUs (AMD EPYC, Intel Xeon).", "optB88-vdW single point on a slab in our DFT code, with a search for lower electronic states, 3 runs (96 to 102 atoms): 39 to 80 s each on 16 vCPUs (AMD EPYC, Intel Xeon).", "RPBE single point on a slab in our DFT code, with a search for lower electronic states, 3 runs (96 to 102 atoms): 28 to 99 s each on 16 vCPUs (AMD EPYC, Intel Xeon).", "rev-vdW-DF2 force constants of an adsorbate by finite differences in our DFT code (102 atoms): 1,461 s on 16 vCPUs (Intel Xeon)."]}